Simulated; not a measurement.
{"material": "amorphous Nb₇₃Ge₂₇ oxide", "nominal_atomic_percent": {"Ge": 8.02, "Nb": 21.69, "O": 70.28}, "how_its_cells_were_made": "The learned potential PET-MAD-S 1.6 cooled 6 melts of about 101 atoms (starting temperature 3200 to 3800 K) at 69 to 83 K/ps, with its pressure corrected to DFT's, to 45% of their starting temperature, and then to 300 K in a few ps. VASP, in r²SCAN+rVV10 without spin, then relaxed each glass's atoms and volume at 0 K. Springs kept the hot anions from pairing. So fast a quench leaves more disorder than a real glass has, and the composition may really crystallise or unmix.", "cell": "Number 6 of 6. One cell's values scatter about the glass's.", "atoms_in_the_cell": {"Ge": 8, "Nb": 22, "O": 71}, "structure": {"method": "A learned potential's quench, last relaxed in r²SCAN+rVV10 by our DFT code.", "cubic_cell_side_angstrom": 11.618, "positions_angstrom": {"Ge": [[7.04, 4.65, 5.55], [9.36, 8.53, 8.74], [7.95, 2.35, 7.46], [5.15, 9.96, 1.46], [5.46, 4.11, 3.08], [8.08, 9.93, 1.11], [7.18, 3.61, 10.24], [3.67, 10.43, 4.11]], "Nb": [[0.8, 9.73, 5.67], [5.14, 0.29, 6.63], [5.52, 1.94, 0.94], [7.18, 11.28, 9.25], [4.49, 9.89, 9.95], [9.08, 1.4, 11.57], [5.48, 6.46, 10.37], [0.98, 9.52, 9.44], [2.53, 4.49, 9.48], [2.73, 2.13, 2.98], [0.61, 2.05, 6.07], [10.71, 0.99, 3.17], [0.65, 7.51, 0.77], [2.46, 0.91, 9.17], [3.79, 3.75, 6.04], [3.32, 5.43, 1.5], [1.07, 6.04, 6.6], [10.53, 5.8, 9.63], [11.03, 2.79, 8.84], [9.48, 7.16, 5.58], [7.12, 0.63, 3.32], [10.45, 8.7, 2.83]], "O": [[6.13, 2.28, 2.85], [10.27, 1.55, 1.44], [0.81, 9.7, 7.58], [3.34, 0.56, 7.56], [1.16, 11.25, 10.01], [10.96, 2.16, 4.74], [1.48, 7.71, 6.15], [3.65, 1.74, 1.34], [10.67, 1.8, 10.34], [2.06, 5.85, 8.26], [6.57, 9.07, 0.91], [7.48, 1.37, 1.04], [4.34, 10.44, 5.72], [1.0, 1.49, 2.82], [5.47, 10.77, 8.29], [10.68, 10.8, 3.1], [0.47, 4.29, 9.61], [4.49, 5.65, 2.93], [2.63, 4.99, 11.27], [7.11, 3.48, 8.5], [9.01, 7.02, 9.52], [3.46, 0.48, 3.69], [2.1, 9.69, 4.33], [11.12, 6.32, 11.39], [2.43, 2.57, 9.97], [4.65, 6.53, 0.34], [7.02, 0.82, 7.48], [2.41, 3.93, 2.19], [2.2, 2.45, 5.21], [6.97, 5.32, 10.55], [4.38, 5.39, 9.41], [4.16, 3.29, 4.02], [7.74, 3.09, 5.9], [10.98, 6.08, 5.53], [5.22, 3.89, 1.31], [3.26, 3.55, 7.77], [8.82, 1.27, 3.68], [7.86, 10.6, 2.72], [5.84, 2.57, 10.8], [4.02, 9.64, 0.17], [5.55, 0.01, 1.83], [9.67, 4.25, 9.07], [8.08, 5.96, 6.06], [6.16, 10.98, 10.71], [5.38, 4.79, 6.12], [5.51, 8.25, 9.72], [6.36, 0.21, 4.92], [9.44, 8.41, 7.01], [11.2, 7.07, 2.48], [3.78, 0.16, 10.19], [0.23, 3.68, 6.93], [4.52, 9.4, 2.99], [8.55, 3.23, 11.26], [9.65, 2.03, 7.65], [4.88, 2.04, 6.22], [1.38, 8.16, 10.75], [11.32, 6.56, 8.18], [8.83, 11.01, 11.57], [2.17, 6.89, 1.71], [9.22, 8.66, 1.39], [10.99, 8.86, 4.85], [2.43, 5.09, 5.67], [0.51, 11.58, 5.68], [8.11, 9.72, 8.92], [6.93, 4.7, 3.81], [0.21, 9.19, 1.39], [10.72, 9.21, 9.57], [0.69, 1.46, 8.05], [2.97, 9.4, 9.07], [8.13, 1.17, 9.76], [8.97, 7.78, 3.94]]}}, "density": {"method": "The volume that VASP's r²SCAN+rVV10 gave after the learned potential's quench.", "known_error": "It was 4% from the measured density (root mean square) in 45 oxide glasses and dense films.", "g_per_cm3": 3.98}, "thermal_conductivity": {"method": "Calculated by the harmonic theory of Allen and Feldman, in r²SCAN+rVV10 without spin, by our plane-wave PAW DFT code. That relaxed the cell's atoms again at its volume, to 0.003 eV/Å, and found its force constants by perturbation theory, at 500 eV and Γ. They were interpolated to 4×4×4 wavevectors, with the long-ranged forces of the Born charges. A mode's diffusivity sums its couplings to the others by the heat flux, and we gave that sum's delta function a Gaussian's standard deviation of 1.1 meV, which is four spacings of the lower half of the modes. The modes have Bose–Einstein statistics, and the structure is frozen at every temperature. Anharmonicity, the long free paths of sound waves, any electrons' heat and a film's interfaces are left out.", "known_error": "It usually reads low, and it failed its check on films. For about 55 bulk oxide glasses at room temperature, it gave a median 0.8 of the measured value, and 0.65 to 1.1 for eight in ten. About a quarter of those were measured as diffusivities, which we multiplied by our own heat capacities. For 19 oxide and nitride films the median was 0.8 too, but that range was 0.5 to 1.6, and it predicted the changes between one laboratory's films no better than assuming none. In–Zn and In–Ga–Zn oxides read 0.45 to 0.75, and no oxide of Hf or Zr could be checked. Other temperatures are nearly unchecked, and the cold values can be much lower still, as Si₃N₄'s was at 100 K.", "cautions": ["Some of these results are doubtful; see the notes after them."], "at_300_k_w_per_m_k": 0.669, "along_x_y_and_z_at_300_k_w_per_m_k": [0.691, 0.625, 0.69], "by_temperature_w_per_m_k": {"100 K": 0.367, "150 K": 0.487, "200 K": 0.568, "250 K": 0.626, "300 K": 0.669, "400 K": 0.725, "500 K": 0.758, "600 K": 0.778}, "notes_on_the_results": {"cautions": ["In this cell, some interpolated modes away from Γ are imaginary, and are left out."]}}, "dielectric_response": {"method": "Perturbation theory in r²SCAN+rVV10 by our DFT code, on a shifted 2×2×2 mesh, with the ions' part from the harmonic modes at Γ. One soft mode can dominate that part in a cell.", "known_error": "These weren't themselves checked against measurements. In 356 oxide cells both constants were a median 2% above those of a method in VASP, whose static constant erred by about 25% against measured oxides. That one was 1.6 to 1.8 times too high for five of nine films with much La or Zr, and only 0.4 to 0.6 of the four highest measured constants, those of Nb₂O₅, SrTa₂O₆, LaLuO₃ and a bismuth borate.", "electronic_dielectric_constant": 3.86, "static_dielectric_constant": 18.2, "mean_born_charges_e": {"Ge": 3.89, "Nb": 6.01, "O": -2.3}}, "run_times": ["r²SCAN+rVV10 relaxation, perturbation theory with a field and Allen–Feldman sums in our DFT code (101 atoms): 662 s on 16 vCPUs (AMD EPYC)."]}